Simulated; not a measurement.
{"formula": "CuMnPa2O8", "space_group": "P1", "property": "effective masses", "method": {"name": "r²SCAN without spin–orbit coupling or phonons, as the bare bands' conductivity masses, averaged over each edge's carriers at 300 K", "program": "The DFT code and BoltzTraP2 26.3.1"}, "notes": ["A carrier's mass is the harmonic mean over directions.", "The distance to the next band is the least at one k-point, among the states within 0.1 eV of the edge.", "The moments are held in their order, which a real crystal may have lost at 300 K. Another order, even of nearly the same energy, can halve or double a heavy mass.", "In reality an actinide's 5f bands are much changed by spin–orbit coupling and by correlation, which are left out, so the figures for any edge that is made of them are only a rough guide.", "The remaining notes are on the crystal's structure and ground state.", "Few compounds of Pa have been made, so a missing competing phase is likelier than usual.", "r²SCAN binds monovalent Cu in oxides too weakly against divalent Cu and the metal, by about 0.1 eV for each Cu atom in our test against measurement. So it makes Cu₂O unstable against CuO and Cu, though the real one is stable.", "r²SCAN can choose the wrong magnetic order, or give one to a crystal that really has none."], "caution": "Some of these results are doubtful; see the notes after them.", "values": {"electron_mass_mₑ": 8.4, "electron_masses_by_direction_mₑ": {"at 6° from [1−10]": 4.3, "at 12° from c": 10, "at 16° from [111]": 36}, "electron_density_of_states_mass_mₑ": 10, "effective_density_of_conduction_states_at_300_K_per_cm3": 8.2e+20, "distance_to_the_next_conduction_band_of_its_spin_eV": 0.13, "hole_mass_mₑ": 4.5, "hole_masses_by_direction_mₑ": {"at 26° from the normal to the bc plane": 2.7, "at 23° from the normal to the ac plane": 4.0, "at 7° from [11−1]": 19}, "hole_density_of_states_mass_mₑ": 4.3, "effective_density_of_valence_states_at_300_K_per_cm3": 2.2e+20, "distance_to_the_next_valence_band_of_its_spin_eV": 0.27}, "structure": {"cell": {"a": 5.006, "b": 5.228, "c": 6.219, "alpha": 109.88, "beta": 107.15, "gamma": 99.42}, "sites": [["Cu", "1a", 0, 0, 0], ["Mn", "1a", 0.3196, 0.7819, 0.6603], ["Pa", "1a", 0.5353, 0.5111, 0.0825], ["Pa", "1a", 0.7725, 0.2336, 0.5434], ["O", "1a", 0.1315, 0.079, 0.749], ["O", "1a", 0.1706, 0.6545, 0.8779], ["O", "1a", 0.4128, 0.2429, 0.243], ["O", "1a", 0.4491, 0.8155, 0.4105], ["O", "1a", 0.5571, 0.5482, 0.7235], ["O", "1a", 0.664, 0.122, 0.8681], ["O", "1a", 0.8468, 0.9221, 0.2282], ["O", "1a", 0.9675, 0.5193, 0.4097]], "relaxed_in": "r²SCAN", "starting_structure": "a calculated one from the Alexandria database"}, "ground_state": {"method": "r²SCAN", "program": "dft", "energy_above_hull_meV_per_atom": 74, "magnetic_order": "antiferromagnetic"}, "notes_on_the_results": {"notes": ["The gap of these bands, 1.23 eV, is well under HSE06's, 2.78, but HSE06 can overstate the gaps of such compounds, so either may be the nearer.", "The magnetic cell is twice as large as the crystal's primitive cell. That folds the bands, so the next band can be the same one, brought from another wavevector.", "The remaining notes are on the crystal's structure and ground state.", "The crystal's relaxation began in space group I-4 with 12 atoms in the primitive cell, and didn't keep that symmetry.", "Without a U, the gap in r²SCAN of a compound with moments on an open d shell can be several times too narrow."], "on_the_method": {"known_error": "We have no test on magnets or on bands as narrow as its electrons' and holes', whose masses depend strongly on the functional, and whose real carriers often hop as small polarons."}}, "run_times": {"this_property": ["r²SCAN single point with band energies, 5 runs (24 atoms, 144 k-points, spin-polarised): from 90 s (bands at 1 k-point) to 5.8 min (bands at 320 k-points) on 16 vCPUs (Intel Xeon), summing to 18 min.", "BoltzTraP2, band interpolation and Boltzmann transport (24 atoms, 12 bands, 380 irreducible k-points): 7 s on 4 vCPUs (Intel Xeon).", "Together these used 4.9 vCPU-hours."]}}